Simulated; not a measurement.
{"formula": "BN", "space_group": "P-6m2", "property": "Raman spectrum", "method": {"name": "harmonic modes at Γ, from force constants by displacements in r²SCAN+rVV10, and Born charges and Raman tensors by perturbation theory in r²SCAN, with Placzek's formula for a powder's areas at 532 nm and 300 K, off resonance", "program": "The DFT code, with our own scripts for the modes, their symmetries and their areas", "known_error": "In our tests on 40 insulators, half of 110 measured Raman lines were met within 1.4%, and nine in ten within 7%; the line of largest area was the one that is measured strongest in 8 of 10 crystals (whose spectra we took from memory), and no efficiency was set against a measured one."}, "notes": ["Strongest means of largest area. Widths aren't calculated, and a narrow line may stand taller.", "Only a few kinds of bond are examined in naming a mode's motion, so it may also stretch others.", "Stability away from Γ wasn't calculated.", "The remaining notes are on the crystal's structure and ground state.", "The gap in r²SCAN+rVV10 is typically 20 to 30% too narrow, by our tests."], "structure": {"cell": {"a": 2.5, "c": 6.508}, "sites": [["B", "1a", 0, 0, 0], ["B", "1d", "1/3", "2/3", 0.5], ["N", "1b", 0, 0, 0.5], ["N", "1e", "2/3", "1/3", 0]], "relaxed_in": "r²SCAN+rVV10", "starting_structure": "a calculated one from the Alexandria database"}, "values": {"lines_allowed_by_symmetry": 3, "strongest_line_cm-1": 1371, "strongest_line_percent_of_area": 81, "strongest_line_efficiency_1e-9_per_cm_per_sr": 200, "total_efficiency_1e-9_per_cm_per_sr": 250, "lines": [{"frequency_cm-1": 54, "symmetry": "E′", "area_percent_of_strongest": 3, "kinetic_energy_and_motion": "N 56%, B 44%"}, {"frequency_cm-1": 1371, "symmetry": "E′", "area_percent_of_strongest": 100, "kinetic_energy_and_motion": "B 56%, N 44%; stretches B–N"}, {"frequency_cm-1": 1375, "symmetry": "E′", "area_percent_of_strongest": 20, "kinetic_energy_and_motion": "B 56%, N 44%; stretches B–N"}], "optical_modes_by_where_symmetry_allows_them": {"infrared": "3A2″", "Raman and infrared": "3E′"}, "mean_electronic_permittivity": 3.89}, "measured": ["Measured on BN (cubic, F-43m): electronic permittivity 4.5 (300 K).", "Measured on BN (phase not stated): electronic permittivity 4.5 (optical dielectric constant)."], "ground_state": {"method": "r²SCAN+rVV10", "program": "dft", "energy_above_hull_meV_per_atom": 0, "magnetic_order": "none"}, "notes_on_the_results": {"notes": ["For the three strongest lines, the sites with at least 15% of the kinetic energy are: B1 (49%) and N2 (38%) in the E′ line at 1371 cm⁻¹; B2 (48%) and N1 (38%) in the E′ line at 1375 cm⁻¹; N2 (28%), N1 (28%), B2 (22%) and B1 (22%) in the E′ line at 54 cm⁻¹. An element's sites are numbered in the structure's order.", "Polar modes are given at their transverse frequencies, with only the Raman area that is scattered within about 15 cm⁻¹ of those. Their longitudinal and oblique waves scatter at other frequencies, up to 1622 cm⁻¹, and are left out of the lines, the total and the shares."]}, "run_times": {"this_property": ["r²SCAN+rVV10 finite-difference Γ-point phonons with their ground state (4 atoms, 324 k-points): 28 s on 4 vCPUs (Intel Xeon).", "r²SCAN DFPT permittivity and Born charges with their ground state (4 atoms, 324 k-points, further k-points of its own for the field's response): 8 s on 4 vCPUs (AMD EPYC).", "r²SCAN DFPT Raman tensors and χ⁽²⁾ with their ground state (4 atoms, 108 k-points, 400-point k-mesh for the density and further k-points of its own for the field's response): 6 s on 16 vCPUs (Intel Xeon).", "Together these used 4.0 vCPU-minutes."]}}